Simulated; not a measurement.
{"formula": "OsB2", "space_group": "P6_3/mmc", "property": "electric field gradients and quadrupole couplings", "method": {"name": "r²SCAN", "program": "dft", "known_error": "These runs use's own PAW data, which differ from the ground state's."}, "notes": ["The gradients are for atoms at rest. Vzz is the tensor's principal value of largest size. A coupling is the size of eQVzz/h, for the isotope's tabulated quadrupole moment Q (Stone, IAEA, INDC(NDS)-0833, 2021).", "Spin–orbit coupling is left out, which can move the gradients at and beside Os. In our tests it moved some heavy elements' by next to nothing, and Bi's in Bi₂Se₃ by over half.", "We haven't compared a gradient at Os with measurement, so the known error doesn't cover it."], "caution": "Some of these results are doubtful; see the notes after them.", "values": {"sites": {"Os": {"Vzz_1e21_V_per_m2": -22.8, "asymmetry": 0.0, "Vzz_axis": "along c (towards a neighbouring B)", "isotope": "189Os", "quadrupole_coupling_size_MHz": 473, "highest_NQR_line_MHz": 237}, "B": {"Vzz_1e21_V_per_m2": -0.41, "asymmetry": 0.0, "isotope": "11B", "quadrupole_coupling_size_MHz": 0.399, "highest_NQR_line_MHz": 0.199}}}, "structure": {"cell": {"a": 2.931, "c": 7.29}, "sites": [["Os", "2c", "1/3", "2/3", 0.25], ["B", "4f", "1/3", "2/3", 0.5531]], "relaxed_in": "r²SCAN", "starting_structure": "a calculated one from the Materials Cloud three-dimensional crystals database, as copied in the data set Massive Atomic Diversity"}, "ground_state": {"method": "r²SCAN", "program": "dft", "energy_above_hull_meV_per_atom": 13, "magnetic_order": "none"}, "notes_on_the_results": {"notes": ["By Löwdin's projections in the DFT code, Os's d orbitals hold 6.77 electrons, and dxy + dx²−y² − (dxz + dyz)/2 − dz² is +0.26, with z along the axis of Vzz. These counts move charge from anions to cations, so they compare only between sites with like neighbours, and to about 0.03 electron. A positive imbalance makes Vzz more positive, but uneven p orbitals, which aren't counted, often outweigh it.", "At B, a coarser mesh of k-points may change the gradient by up to a quarter, or by 0.04 × 10²¹ V/m² where it is small.", "The remaining notes are on the crystal's structure and ground state.", "The crystal lies 13 meV per atom above another structure of this formula, a measured one (COD 1510804) in space group Pmmn."]}, "run_times": {"this_property": ["r²SCAN single point with electric field gradients (6 atoms, 8,624 k-points): 12 s on 4 vCPUs (Intel Xeon).", "r²SCAN single point with electric field gradients on a coarser k-mesh as a check (6 atoms, 4,356 k-points): 21 s on 4 vCPUs (Intel Xeon).", "r²SCAN single point (6 atoms, 2,023 k-points): 9 s on 4 vCPUs (AMD EPYC).", "Together these used 2.8 vCPU-minutes."]}}